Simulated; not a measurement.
{"formula": "ZnBeTe2", "space_group": "Pmn2_1", "property": "infrared spectrum", "method": {"name": "r²SCAN+rVV10, from the harmonic vibrations at Γ and the Born charges, with the response to a field in r²SCAN", "program": "dft", "known_error": "In our tests of r²SCAN on 200 measured infrared and Raman lines of 41 crystals, half of the frequencies were within 1.6% and nine in ten within 7%, soft ones worst, but no intensity was compared with a measurement."}, "notes": ["By symmetry, the optical modes are 4A2, seen in Raman spectra alone; and 7A1 + 3B1 + 7B2, seen in both Raman and infrared spectra.", "Only a few kinds of bond are examined in naming a mode's motion, so it may also stretch others.", "The lines are at their harmonic, transverse frequencies. Stability away from Γ wasn't calculated. Intensities are areas, averaged over directions and for a mole of the formula as it's written. A relative one has the largest as 100, and is null where symmetry forbids the line. Brackets give the direction of the field that is absorbed. Only the main shares of the kinetic energy are given.", "The values leave out spin–orbit coupling.", "The remaining notes are on the crystal's structure and ground state.", "The gap in r²SCAN+rVV10 is typically 20 to 30% too narrow, by our tests.", "With spin–orbit coupling a gap in r²SCAN+rVV10 is usually too narrow, so it needn't be nearer the real one than the gap without."], "caution": "Some of these results are doubtful; see the notes after them.", "structure": {"cell": {"a": 4.134, "b": 8.298, "c": 5.859}, "sites": [["Zn", "2a", 0, 0.1342, 0], ["Be", "2a", 0, 0.6169, 0.0014], ["Te", "2a", 0, 0.3887, 0.2672], ["Te", "2a", 0, 0.8625, 0.229]], "relaxed_in": "r²SCAN+rVV10", "starting_structure": "a calculated one from the Alexandria database"}, "values": {"infrared_active_lines": 17, "strongest_line_cm-1": 415, "its_intensity_km_per_mol": 298, "total_intensity_km_per_mol": 1059, "highest_polar_longitudinal_frequency_cm-1": 487, "lines": [{"frequency_cm-1": 54, "symmetry": "A2", "relative_intensity": null, "raman_active": true, "kinetic_energy": "Te 60%, Zn 40%"}, {"frequency_cm-1": 64, "symmetry": "B1 (∥ a)", "relative_intensity": 0, "raman_active": true, "kinetic_energy": "Te 79%, Zn 17%"}, {"frequency_cm-1": 69, "symmetry": "A1 (∥ c)", "relative_intensity": 0, "raman_active": true, "kinetic_energy": "Te 61%, Zn 38%"}, {"frequency_cm-1": 88, "symmetry": "A2", "relative_intensity": null, "raman_active": true, "kinetic_energy": "Te 93%"}, {"frequency_cm-1": 91, "symmetry": "B2 (∥ b)", "relative_intensity": 0, "raman_active": true, "kinetic_energy": "Te 69%, Zn 29%"}, {"frequency_cm-1": 100, "symmetry": "A1 (∥ c)", "relative_intensity": 1, "raman_active": true, "kinetic_energy": "Te 82%"}, {"frequency_cm-1": 126, "symmetry": "B2 (∥ b)", "relative_intensity": 0, "raman_active": true, "kinetic_energy": "Te 86%"}, {"frequency_cm-1": 127, "symmetry": "A1 (∥ c)", "relative_intensity": 0, "raman_active": true, "kinetic_energy": "Te 94%"}, {"frequency_cm-1": 153, "symmetry": "B2 (∥ b)", "relative_intensity": 0, "raman_active": true, "kinetic_energy": "Te 100%"}, {"frequency_cm-1": 182, "symmetry": "A1 (∥ c)", "relative_intensity": 0, "raman_active": true, "kinetic_energy": "Zn 63%, Te 37%"}, {"frequency_cm-1": 185, "symmetry": "B2 (∥ b)", "relative_intensity": 24, "raman_active": true, "kinetic_energy": "Zn 68%, Te 32%"}, {"frequency_cm-1": 186, "symmetry": "A2", "relative_intensity": null, "raman_active": true, "kinetic_energy": "Zn 58%, Te 42%"}, {"frequency_cm-1": 187, "symmetry": "B1 (∥ a)", "relative_intensity": 21, "raman_active": true, "kinetic_energy": "Zn 63%, Te 37%"}, {"frequency_cm-1": 194, "symmetry": "A1 (∥ c)", "relative_intensity": 24, "raman_active": true, "kinetic_energy": "Zn 60%, Te 40%"}, {"frequency_cm-1": 196, "symmetry": "B2 (∥ b)", "relative_intensity": 0, "raman_active": true, "kinetic_energy": "Zn 69%, Te 31%"}, {"frequency_cm-1": 387, "symmetry": "A2", "relative_intensity": null, "raman_active": true, "kinetic_energy": "Be 95%", "motion": "stretches Be–Te"}, {"frequency_cm-1": 415, "symmetry": "B1 (∥ a)", "relative_intensity": 100, "raman_active": true, "kinetic_energy": "Be 94%", "motion": "stretches Be–Te"}, {"frequency_cm-1": 423, "symmetry": "A1 (∥ c)", "relative_intensity": 20, "raman_active": true, "kinetic_energy": "Be 95%", "motion": "stretches Be–Te"}, {"frequency_cm-1": 446, "symmetry": "B2 (∥ b)", "relative_intensity": 91, "raman_active": true, "kinetic_energy": "Be 96%", "motion": "stretches Be–Te"}, {"frequency_cm-1": 451, "symmetry": "A1 (∥ c)", "relative_intensity": 70, "raman_active": true, "kinetic_energy": "Be 96%", "motion": "stretches Be–Te"}, {"frequency_cm-1": 486, "symmetry": "B2 (∥ b)", "relative_intensity": 1, "raman_active": true, "kinetic_energy": "Be 99%", "motion": "stretches Be–Te"}]}, "ground_state": {"method": "r²SCAN+rVV10", "program": "dft", "energy_above_hull_meV_per_atom": 13, "magnetic_order": "none"}, "notes_on_the_results": {"notes": ["The second strongest line, at 446 cm⁻¹, is 91% as strong as the strongest, so a small error could make them change places.", "The Born charges, as means over directions and each element's atoms, are 1.92 for Zn, 1.53 for Be and −1.72 for Te."]}, "run_times": {"this_property": ["r²SCAN+rVV10 finite-difference Γ-point phonons with their ground state (8 atoms, 80 k-points): 52 s on 16 vCPUs (AMD EPYC).", "r²SCAN DFPT permittivity and Born charges with their ground state (8 atoms, 80 k-points, 350-point k-mesh for the density and further k-points of its own for the field's response): 47 s on 16 vCPUs (AMD EPYC).", "Together these used 26 vCPU-minutes."]}}